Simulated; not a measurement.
{"formula": "ZnFeSn2O6", "space_group": "P1", "property": "pair of antisites", "of": {"defect": "Fe and Zn on each other's sites", "charge": 0}, "method": {"name": "r²SCAN+U (U = 2.5 eV on Fe) supercell, relaxed in a fixed cell", "program": "dft", "known_error": "It wasn't checked against measurement; in our tests larger cells changed it by up to 0.52 eV, and may change it by more where the two atoms aren't neighbours or leave their sites."}, "notes": ["Two nearby atoms of unlike elements, from among Fe, Sn and Zn, were exchanged in an antiferromagnetic supercell of 80 atoms that repeats every 10.6 Å, and all atoms were relaxed in the fixed cell.", "Only the neutral defect was calculated, though in a crystal with a gap a charged one may cost less.", "An element's sites are numbered in the order in which the structure lists them.", "The values leave out spin–orbit coupling.", "The remaining notes are on the crystal's structure and ground state.", "In our tests on oxides, the gap in r²SCAN with a U missed measured ones by 0.5 eV on average, and was about as often too wide as too narrow.", "r²SCAN+U can choose the wrong magnetic order, or give one to a crystal that really has none.", "With a U, an order of the d orbitals can distort a crystal far more than it really does."], "caution": "Some of these results are doubtful; see the notes after them.", "values": {"energy_to_exchange_two_nearby_atoms_eV": 0.0}, "structure": {"cell": {"a": 5.286, "b": 5.332, "c": 5.591, "alpha": 91.9, "beta": 116.69, "gamma": 119.45}, "sites": [["Zn", "1a", 0, 0, 0], ["Fe", "1a", 0.4547, 0.7175, 0.178], ["Sn", "1a", 0.0335, 0.5078, 0.5464], ["Sn", "1a", 0.4326, 0.2068, 0.645], ["O", "1a", 0.2329, 0.797, 0.3567], ["O", "1a", 0.2347, 0.9177, 0.8388], ["O", "1a", 0.527, 0.601, 0.8465], ["O", "1a", 0.5495, 0.4022, 0.3572], ["O", "1a", 0.9176, 0.3042, 0.8366], ["O", "1a", 0.9525, 0.1221, 0.3519]], "relaxed_in": "r²SCAN+U (U = 2.5 eV on Fe)", "starting_structure": "a calculated one, made by putting other elements into a structure from the Materials Project or the Crystallography Open Database and relaxing it with the learned potential PET-OMat"}, "ground_state": {"method": "r²SCAN+U", "program": "dft", "energy_above_hull_meV_per_atom": 42, "magnetic_order": "antiferromagnetic", "kind_of_order_is_decided_in_this_method": false}, "notes_on_the_results": {"notes": ["The cheapest pair is Fe–Zn (3.25 Å), whose exchange takes 0.00 eV.", "The mean distance to the atoms that were nearest to each site goes from 2.11 to 2.07 Å with Zn on Fe's site (4 O, which end at 2.02 to 2.20 Å) and from 2.08 to 2.12 Å with Fe on Zn's site (4 O, which end at 2.01 to 2.18 Å).", "The exchanged atoms' moments: Fe +3.4 μB, against +3.4 on its own site. Each is counted in a sphere whose size follows the atom's shortest bond, so part of a change can come from that. The crystal's gap in r²SCAN+U is 0.67 eV, and the swap leaves 1.0 electrons in it, about 0.2 eV above the valence band.", "With a U, electrons can settle in several states. Those beside the swap weren't fully searched, and no start moved an electron between atoms, so a lower state may have been missed.", "A learned potential (PET-OMat) gave DFT its first guesses, and found no other low minimum by pushing the atoms around this pair, leaving aside any in which it goes back. Also relaxed: Fe–Zn (3.16 Å), 0.01 eV higher; Sn2–Zn (3.05 Å), 0.17 eV higher; Fe–Sn1 (2.98 Å), 0.29 eV higher; Fe–Sn2 (3.83 Å), 0.94 eV higher; Fe–Sn2 (3.81 Å), 0.98 eV higher. Further pairs were relaxed only with that potential, which puts Sn1–Zn (4.05 Å), Sn1–Zn (4.09 Å), Fe–Sn2 (3.89 Å) and 8 more higher, though it can misrank them.", "The remaining notes are on the crystal's structure and ground state.", "The crystal's relaxation began in space group R3 with 10 atoms in the primitive cell, and didn't keep that symmetry.", "The lowest calculated mixture of competing phases rests on the fitted energy of Fe, with which that metal's compounds are usually off by 0.1 eV for each of its atoms, and seldom by over 0.3. Alloys and other metal-rich compounds of Fe are left out in r²SCAN+U, and one of them might lower the mixture.", "The magnetic order is undecided, since the lowest states are too close to rank with confidence.", "The gap depends on the order: in r²SCAN+U and on the same k-points, another state, with a net moment of 4.0 μB per formula unit, has a gap that is 0.08 eV narrower."]}, "run_times": {"this_property": ["The learned potential PET-OMat, relaxations of a supercell with an antisite pair (80 atoms, 17 defect positions): 71 s on 16 vCPUs (AMD EPYC).", "r²SCAN+U relaxation in a fixed cell, 7 runs (80 atoms, 12 k-points, spin-polarised): from 2.1 min (4 steps) to 6.0 min (8 steps) on 16 vCPUs, summing to 30 min.", "r²SCAN+U single point, 11 runs (spin-polarised): from 12 s (20 atoms, 48 k-points) to 5.3 min (80 atoms, 48 k-points) on 16 vCPUs, summing to 26 min.", "Together these used 15 vCPU-hours.", "Its runs, timed or not, include those on the perfect crystal."]}}